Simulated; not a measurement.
{"material": "Sb(0001) on TiN(001) (rock salt structure)", "family": "metal films on conducting carbides and nitrides", "design": {"metal": "Sb(0001)", "substrate": "TiN(001)"}, "interface": "Sb(0001) on TiN(001) (rock salt structure)", "metal_structure": "α-arsenic", "model": "A clean film on a clean face, at 0 K. It is strained to a common cell with at least six of its atoms to a layer, and never to a smaller one or a multiple of that, even where the two lattices match, so it usually meets the face at many different sites. The work of adhesion is the work to part them, or twice the metal's surface energy if that is less. The contact angle follows from it by the Young–Dupré equation.", "method": "r²SCAN+rVV10 with PAW at 450 eV, in the DFT code. The learned potential PET-MAD searched for the face's reconstruction and the film's placing, and DFT relaxed the lowest that it found, with the ceramic's lower half held and the film's outer layers rigid. There is no dipole correction. Each material's crystal and surface energy, and an insulator's band edges, were calculated once beforehand, and aren't among this design's timed runs.", "check_against_measurements": {"summary": "The work of adhesion was compared with published wetting, mostly read at second hand (Samsonov 1980, Xiao 1996, Nicholas 1998, Frage 2002, and others). Nearly all is of liquid drops, whose works were divided by 0.78, the median ratio of the liquids' measured tensions to the calculated surface energies. Only six pairs on these crystals were scored, too few for a verdict. Changes between Ag, Cu, Co and Ni on TiN were 0.89 J/m² off, against 1.68 for predicting none. The one change of substrate was 2.7 J/m² off, against a single doubtful angle for Co on ZrN, so the least change is supported only for a change of metal. On TiN and TiC, Ag, Cu, Co and Sn came out 0.5 to 1.2 J/m² too high. Pairs that reacted in the laboratory or were disputed were left out, though some are allowed here, such as Co on TiC. The angle was not scored, and the height is unchecked. Those six are all on the rock salt structure. Two that were found later, Cu on Mo₂C and Ag on Ti₂SnC, were missed by 0.1 and 0.2 J/m². The second was calculated to wet fully, so its value is just twice silver's surface energy. The other structures are unchecked, as are films of Sb, Bi and compounds.", "properties": {"work of adhesion": {"bar": "missed, with an error in a change of 1.30 J/m² where at most 0.45 was allowed, on 4 independent changes where 8 were needed", "least_change_taken_as_resolved": "1.5 J/m²"}}}, "work_of_adhesion_J_per_m2": 0.6, "work_to_part_J_per_m2": 0.79, "work_to_part_before_sides_relax_J_per_m2": 1.0, "work_to_part_by_PET_MAD_J_per_m2": 0.39, "given_back_as_sides_relax_J_per_m2": {"film": 0.07, "ceramic": 0.14}, "contact_angle_degrees": 0, "metal_surface_energy_J_per_m2": 0.3, "ceramic_surface_energy_mean_of_both_faces_J_per_m2": 1.86, "first_layer_above_highest_ceramic_atom_angstrom": 2.9, "first_layer_to_nearest_ceramic_atom": {"Sb–Ti": {"least_angstrom": 2.98, "mean_angstrom": 3.08, "film_atoms": 6, "film_atoms_near_the_least": 6, "near_means_within_angstrom": 0.35}, "Sb–N": {"least_angstrom": 3.14, "mean_angstrom": 3.25, "film_atoms": 6, "film_atoms_near_the_least": 6, "near_means_within_angstrom": 0.35}}, "in_the_top_angstrom_of_a_cell_of_the_bare_face": "1 N and 1 Ti", "area_angstrom2": 98.2, "film_principal_strains": [0.0609, -0.049], "angle_as_laid_between_film_shortest_in_plane_bond_and_face_shortest_repeat_degrees": 12.5, "k_mesh": [6, 1, 1], "crystals": ["Sb is indexed in R-3m, with a = 4.328 Å, c = 11.344 Å, as DFT relaxed it. It started from the Crystallography Open Database's entry 9009655, which PET-MAD relaxed first."], "structure_relaxed_by_PET_MAD": {"cell_angstrom": [[2.988, 2.988, 0.0], [-17.926, 14.938, 0.0], [0.0, 0.0, 29.579]], "elements": ["Ti", "Ti", "Ti", "Ti", "Ti", "Ti", "Ti", "Ti", "Ti", "Ti", "Ti", "N", "N", "N", "N", "N", "N", "N", "N", "N", "N", "N", "Ti", "Ti", "Ti", "Ti", "Ti", "Ti", "Ti", "Ti", "Ti", "Ti", "Ti", "N", "N", "N", "N", "N", "N", "N", "N", "N", "N", "N", "Ti", "Ti", "Ti", "Ti", "Ti", "Ti", "Ti", "Ti", "Ti", "Ti", "Ti", "N", "N", "N", "N", "N", "N", "N", "N", "N", "N", "N", "Ti", "Ti", "Ti", "Ti", "Ti", "Ti", "Ti", "Ti", "Ti", "Ti", "Ti", "N", "N", "N", "N", "N", "N", "N", "N", "N", "N", "N", "Sb", "Sb", "Sb", "Sb", "Sb", "Sb", "Sb", "Sb", "Sb", "Sb", "Sb", "Sb", "Sb", "Sb", "Sb", "Sb", "Sb", "Sb", "Sb", "Sb", "Sb", "Sb", "Sb", "Sb", "Sb", "Sb", "Sb", "Sb", "Sb", "Sb", "Sb", "Sb", "Sb", "Sb", "Sb", "Sb"], "positions_angstrom": [[-13.445, 16.432, 5.66], [-10.457, 13.444, 5.66], [-13.445, 13.444, 5.66], [-7.469, 10.456, 5.66], [-10.457, 10.456, 5.66], [-4.482, 7.469, 5.66], [-7.469, 7.469, 5.66], [-1.494, 4.481, 5.66], [-4.482, 4.481, 5.66], [1.494, 1.493, 5.66], [-1.494, 1.493, 5.66], [2.987, 2.987, 5.5], [-11.951, 14.938, 5.5], [-14.938, 14.938, 5.5], [-8.963, 11.95, 5.5], [-11.951, 11.95, 5.5], [-5.976, 8.963, 5.5], [-8.963, 8.963, 5.5], [-2.988, 5.975, 5.5], [-5.976, 5.975, 5.5], [-0.0, 2.987, 5.5], [-2.988, 2.987, 5.5], [-14.938, 14.938, 7.657], [-11.95, 11.95, 7.657], [-11.95, 14.938, 7.657], [-8.963, 8.963, 7.657], [-8.963, 11.95, 7.657], [-5.975, 5.975, 7.657], [-5.975, 8.963, 7.657], [-2.988, 2.988, 7.657], [-2.988, 5.975, 7.657], [0.0, 0.0, 7.657], [-0.0, 2.988, 7.657], [-13.444, 16.432, 7.657], [-10.457, 13.444, 7.657], [-13.444, 13.444, 7.657], [-7.469, 10.457, 7.657], [-10.457, 10.457, 7.657], [-4.482, 7.469, 7.657], [-7.469, 7.469, 7.657], [-1.494, 4.481, 7.657], [-4.482, 4.481, 7.657], [1.494, 1.494, 7.657], [-1.494, 1.494, 7.657], [-13.435, 16.43, 9.756], [-10.476, 13.456, 9.77], [-13.437, 13.429, 9.776], [-7.46, 10.453, 9.735], [-10.464, 10.466, 9.736], [-4.485, 7.488, 9.772], [-7.446, 7.462, 9.767], [-1.507, 4.472, 9.75], [-4.489, 4.484, 9.758], [1.507, 1.506, 9.745], [-1.499, 1.498, 9.751], [0.013, 0.011, 9.797], [-11.955, 14.936, 9.821], [-14.929, 14.937, 9.794], [-8.965, 11.954, 9.778], [-11.95, 11.945, 9.81], [-5.967, 8.971, 9.813], [-8.954, 8.961, 9.78], [-2.992, 5.975, 9.792], [-5.964, 5.98, 9.817], [0.001, 2.987, 9.789], [-2.999, 2.978, 9.802], [-14.935, 14.944, 11.791], [-11.94, 11.927, 11.862], [-11.966, 14.934, 11.888], [-8.956, 8.968, 11.769], [-8.961, 11.948, 11.771], [-5.956, 5.982, 11.886], [-5.978, 8.987, 11.862], [-3.006, 2.961, 11.846], [-2.99, 5.968, 11.788], [3.003, 3.01, 11.823], [-0.001, 2.988, 11.785], [-13.448, 16.45, 11.912], [-10.458, 13.432, 11.926], [-13.454, 13.432, 11.933], [-7.482, 10.478, 11.87], [-10.433, 10.436, 11.875], [-4.464, 7.487, 11.924], [-7.46, 7.488, 11.93], [-1.523, 4.454, 11.89], [-4.478, 4.468, 11.911], [1.522, 1.521, 11.877], [-1.491, 1.494, 11.909], [-0.522, 5.259, 14.908], [-14.263, 18.91, 14.94], [-6.566, 9.92, 14.923], [-2.379, 9.045, 14.912], [-12.556, 15.083, 14.969], [-8.356, 14.197, 14.858], [1.886, 5.788, 16.402], [-14.734, 16.533, 16.417], [-4.222, 10.604, 16.518], [-2.769, 6.604, 16.32], [-10.152, 15.709, 16.519], [-8.751, 11.654, 16.194], [-0.24, 7.129, 18.787], [1.254, 3.146, 18.787], [-6.215, 12.109, 18.787], [-4.721, 8.125, 18.787], [-12.19, 17.088, 18.787], [-10.696, 13.105, 18.787], [-0.738, 4.806, 20.297], [-14.182, 18.748, 20.297], [-6.713, 9.785, 20.297], [-2.231, 8.789, 20.297], [-12.688, 14.764, 20.297], [-8.207, 13.768, 20.297], [1.752, 5.47, 22.568], [-14.68, 16.424, 22.568], [-4.223, 10.449, 22.568], [-2.729, 6.465, 22.568], [-10.198, 15.428, 22.568], [-8.704, 11.445, 22.568], [-0.24, 7.129, 24.078], [1.254, 3.146, 24.078], [-6.215, 12.109, 24.078], [-4.721, 8.125, 24.078], [-12.19, 17.088, 24.078], [-10.696, 13.105, 24.078]]}, "structure_relaxed_by_DFT": {"cell_angstrom": [[2.988, 2.988, 0.0], [-17.926, 14.938, 0.0], [0.0, 0.0, 29.579]], "elements": ["Ti", "Ti", "Ti", "Ti", "Ti", "Ti", "Ti", "Ti", "Ti", "Ti", "Ti", "N", "N", "N", "N", "N", "N", "N", "N", "N", "N", "N", "Ti", "Ti", "Ti", "Ti", "Ti", "Ti", "Ti", "Ti", "Ti", "Ti", "Ti", "N", "N", "N", "N", "N", "N", "N", "N", "N", "N", "N", "Ti", "Ti", "Ti", "Ti", "Ti", "Ti", "Ti", "Ti", "Ti", "Ti", "Ti", "N", "N", "N", "N", "N", "N", "N", "N", "N", "N", "N", "Ti", "Ti", "Ti", "Ti", "Ti", "Ti", "Ti", "Ti", "Ti", "Ti", "Ti", "N", "N", "N", "N", "N", "N", "N", "N", "N", "N", "N", "Sb", "Sb", "Sb", "Sb", "Sb", "Sb", "Sb", "Sb", "Sb", "Sb", "Sb", "Sb", "Sb", "Sb", "Sb", "Sb", "Sb", "Sb", "Sb", "Sb", "Sb", "Sb", "Sb", "Sb", "Sb", "Sb", "Sb", "Sb", "Sb", "Sb", "Sb", "Sb", "Sb", "Sb", "Sb", "Sb"], "positions_angstrom": [[-13.445, 16.432, 5.66], [-10.457, 13.444, 5.66], [-13.445, 13.444, 5.66], [-7.469, 10.456, 5.66], [-10.457, 10.456, 5.66], [-4.482, 7.469, 5.66], [-7.469, 7.469, 5.66], [-1.494, 4.481, 5.66], [-4.482, 4.481, 5.66], [1.494, 1.493, 5.66], [-1.494, 1.493, 5.66], [2.987, 2.987, 5.5], [-11.951, 14.938, 5.5], [-14.938, 14.938, 5.5], [-8.963, 11.95, 5.5], [-11.951, 11.95, 5.5], [-5.976, 8.963, 5.5], [-8.963, 8.963, 5.5], [-2.988, 5.975, 5.5], [-5.976, 5.975, 5.5], [-0.0, 2.987, 5.5], [-2.988, 2.987, 5.5], [-14.938, 14.938, 7.657], [-11.95, 11.95, 7.657], [-11.95, 14.938, 7.657], [-8.963, 8.963, 7.657], [-8.963, 11.95, 7.657], [-5.975, 5.975, 7.657], [-5.975, 8.963, 7.657], [-2.988, 2.988, 7.657], [-2.988, 5.975, 7.657], [0.0, 0.0, 7.657], [0.0, 2.988, 7.657], [-13.444, 16.432, 7.657], [-10.457, 13.444, 7.657], [-13.444, 13.444, 7.657], [-7.469, 10.457, 7.657], [-10.457, 10.457, 7.657], [-4.482, 7.469, 7.657], [-7.469, 7.469, 7.657], [-1.494, 4.481, 7.657], [-4.482, 4.481, 7.657], [1.494, 1.494, 7.657], [-1.494, 1.494, 7.657], [-13.435, 16.429, 9.769], [-10.477, 13.456, 9.78], [-13.433, 13.425, 9.786], [-7.453, 10.441, 9.748], [-10.474, 10.472, 9.753], [-4.491, 7.488, 9.782], [-7.446, 7.455, 9.778], [-1.501, 4.472, 9.758], [-4.49, 4.484, 9.773], [1.502, 1.505, 9.757], [-1.494, 1.496, 9.762], [0.011, 0.007, 9.799], [-11.956, 14.936, 9.812], [-14.931, 14.937, 9.8], [-8.964, 11.949, 9.789], [-11.956, 11.947, 9.801], [-5.969, 8.966, 9.809], [-8.961, 8.962, 9.789], [-2.994, 5.976, 9.799], [-5.968, 5.976, 9.806], [0.001, 2.989, 9.794], [-2.997, 2.983, 9.796], [-14.935, 14.946, 11.801], [-11.944, 11.924, 11.879], [-11.97, 14.934, 11.885], [-8.96, 8.965, 11.783], [-8.961, 11.943, 11.787], [-5.961, 5.982, 11.883], [-5.979, 8.989, 11.888], [-3.003, 2.963, 11.85], [-2.99, 5.967, 11.801], [3.005, 3.016, 11.843], [0.002, 2.991, 11.802], [-13.45, 16.447, 11.89], [-10.459, 13.426, 11.9], [-13.457, 13.431, 11.915], [-7.489, 10.473, 11.848], [-10.435, 10.432, 11.865], [-4.465, 7.48, 11.899], [-7.46, 7.486, 11.906], [-1.521, 4.456, 11.865], [-4.481, 4.466, 11.897], [1.526, 1.523, 11.855], [-1.49, 1.499, 11.889], [-0.561, 5.228, 14.84], [-14.331, 18.921, 14.821], [-6.48, 9.934, 14.77], [-2.412, 9.058, 14.835], [-12.6, 15.091, 14.911], [-8.463, 14.246, 14.74], [1.828, 5.78, 16.323], [-14.82, 16.524, 16.283], [-4.214, 10.658, 16.415], [-2.838, 6.589, 16.193], [-10.237, 15.732, 16.457], [-8.825, 11.63, 15.904], [-0.23, 7.13, 18.631], [1.263, 3.146, 18.631], [-6.206, 12.109, 18.631], [-4.712, 8.126, 18.631], [-12.181, 17.088, 18.631], [-10.687, 13.105, 18.631], [-0.728, 4.806, 20.141], [-14.173, 18.748, 20.141], [-6.704, 9.785, 20.141], [-2.222, 8.79, 20.141], [-12.679, 14.765, 20.141], [-8.198, 13.769, 20.141], [1.761, 5.47, 22.412], [-14.671, 16.424, 22.412], [-4.214, 10.449, 22.412], [-2.72, 6.466, 22.412], [-10.189, 15.429, 22.412], [-8.695, 11.445, 22.412], [-0.23, 7.13, 23.922], [1.263, 3.146, 23.922], [-6.206, 12.109, 23.922], [-4.712, 8.126, 23.922], [-12.181, 17.088, 23.922], [-10.687, 13.105, 23.922]]}, "work_of_adhesion_is_capped": "The calculated work to part is larger than the metal's own work of cohesion, so the work of adhesion is the latter. The work to part is the interface's, and a margin of under about 0.1 J/m² doesn't settle which would break first.", "run_times": ["search of a film's placings with PET-MAD (124 atoms): 77 s on 16 vCPUs (AMD EPYC).", "r²SCAN+rVV10 relaxation of a slab, 5 runs (36 to 124 atoms): 58 to 299 s each on 16 vCPUs (AMD EPYC, Intel Xeon)."]}